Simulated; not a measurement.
{"formula": "CdP2", "space_group": "I4_122", "property": "Seebeck coefficient against doping and temperature", "of": {"carriers": "holes"}, "method": {"name": "Boltzmann equation at a constant relaxation time, on r²SCAN's bands with spin–orbit coupling", "program": "The DFT code and BoltzTraP2 26.3.1", "known_error": "In our tests on 18 doped crystals with gaps under 1 eV in r²SCAN, it missed 76 measured coefficients by 24 μV/K in the median, and nine in ten by under 100."}, "notes": ["BoltzTraP2 interpolated the bands from 295 k-points that symmetry leaves distinct, and misses further points near the edges by about 1 meV.", "Each mass is that of one parabolic band with as many holes and the same conductivity or Seebeck coefficient. Those are of the holes alone, and count the undoped crystal's own among them.", "The values without an axis are for grains of all orientations side by side.", "While one sign of carrier conducts, the coefficient depends on how the relaxation time changes with energy, and not on its length. The second set of values has scattering in proportion to the density of states, which in doped crystals missed measurements by more, nearly always falling short, and sometimes had the wrong sign.", "The highest power factor is sought among the dopings of 10¹⁷ to 10²¹ per cm³ that give the coefficient the carriers' own sign, and leave the Fermi level within 0.5 eV of the gap.", "Doping only moves the Fermi level in the static crystal's bands, which is crude at 10²¹ per cm³. Phonon drag and polarons are left out, and whether the crystal can be so doped or so heated isn't calculated."], "caution": "Some of these results are doubtful; see the notes after them.", "structure": {"cell": {"a": 7.75, "c": 4.481}, "sites": [["Cd", "4a", 0, 0, 0], ["P", "8f", 0.4234, 0.25, 0.125]], "relaxed_in": "r²SCAN", "starting_structure": "a calculated one from the Alexandria database"}, "values": {"net_doping_per_cm3": [1e+18, 1e+19, 1e+20, 1e+21], "seebeck_coefficient_microvolt_per_K": {"300 K": [491, 296, 124, 29], "600 K": [584, 387, 198, 59], "900 K": [589, 440, 247, 89]}, "seebeck_coefficient_with_scattering_by_density_of_states_microvolt_per_K": {"300 K": [434, 243, 87, 6], "600 K": [529, 332, 150, 14], "900 K": [464, 381, 191, 27]}, "seebeck_coefficient_by_axis_microvolt_per_K": {"a": {"300 K": [493, 298, 126, 28], "600 K": [586, 389, 200, 57], "900 K": [616, 441, 247, 87]}, "c": {"300 K": [489, 294, 123, 30], "600 K": [582, 385, 196, 61], "900 K": [560, 438, 246, 91]}}, "conductivity_over_relaxation_time_1e18_per_ohm_m_s": {"300 K": [0.049, 0.49, 5.1, 46], "600 K": [0.05, 0.5, 5.1, 44], "900 K": [0.051, 0.49, 4.9, 41]}, "conductivity_over_relaxation_time_by_axis_1e18_per_ohm_m_s": {"a": {"300 K": [0.038, 0.38, 4.0, 37], "600 K": [0.04, 0.4, 4.0, 35], "900 K": [0.04, 0.39, 3.9, 32]}, "c": {"300 K": [0.071, 0.72, 7.3, 64], "600 K": [0.072, 0.72, 7.2, 62], "900 K": [0.074, 0.69, 6.8, 57]}}, "undoped_seebeck_coefficient_microvolt_per_K": {"600 K": -232, "900 K": -165}, "undoped_seebeck_coefficient_with_scattering_by_density_of_states_microvolt_per_K": {"600 K": -593, "900 K": -421}, "undoped_seebeck_coefficient_by_axis_microvolt_per_K": {"a": {"600 K": 203, "900 K": 129}, "c": {"600 K": -450, "900 K": -319}}, "undoped_conductivity_over_relaxation_time_1e18_per_ohm_m_s": {"600 K": 0.00041, "900 K": 0.018}, "undoped_conductivity_over_relaxation_time_by_axis_1e18_per_ohm_m_s": {"a": {"600 K": 0.00021, "900 K": 0.0095}, "c": {"600 K": 0.00082, "900 K": 0.036}}, "undoped_carriers_of_each_sign_per_cm3": {"600 K": 3000000000000000.0, "900 K": 1.4e+17}, "fermi_level_below_the_valence_band_top_eV": {"300 K": [-0.08, -0.01, 0.08, 0.35], "600 K": [-0.21, -0.09, 0.05, 0.33], "900 K": [-0.37, -0.19, 0.0, 0.31]}, "conductivity_mass_in_electron_masses": {"300 K": [0.57, 0.57, 0.55, 0.61], "600 K": [0.56, 0.56, 0.56, 0.64], "900 K": [0.58, 0.58, 0.58, 0.69]}, "seebeck_mass_in_electron_masses": {"300 K": [0.98, 0.99, 1.0, 0.96], "600 K": [1.0, 1.0, 1.0, 1.0], "900 K": [1.0, 1.0, 1.0, 1.1]}, "highest_power_factor_over_relaxation_time_1e10_W_per_m_K2_s": {"300 K": 7.9, "600 K": 22, "900 K": 38}, "doping_at_that_power_factor_per_cm3": {"300 K": 1e+20, "600 K": 2e+20, "900 K": 4e+20}, "seebeck_coefficient_at_that_power_factor_microvolt_per_K": {"300 K": 115, "600 K": 137, "900 K": 145}, "gap_of_these_bands_eV": 0.98}, "ground_state": {"method": "r²SCAN", "program": "dft", "energy_above_hull_meV_per_atom": 20, "magnetic_order": "none"}, "notes_on_the_results": {"notes": ["The undoped crystal's own electrons and holes change the coefficient by 10 μV/K or more up to 10¹⁸ per cm³ at 900 K, and the second set's often at heavier doping and lower temperature too. Those values hang on the gap, and on giving electrons and holes the same relaxation time. r²SCAN usually makes a gap too narrow. HSE06 gives these bands a gap of 1.36 eV.", "The bands have a gap of 0.98 eV, against a gap of 0.99 eV without spin–orbit coupling.", "Within 0.3 eV of their top, the valence bands have maxima at a point near k = (0, 0, 0.29) (2 valleys) and at the zone-boundary point k = (1, 0, 0) (one valley, 0.08 eV lower). Here k is in the reciprocal axes of the conventional cell. Valleys with a barrier of under 15 meV between them count as one.", "The undoped values hang on the gap, and the coefficient above all on the assumption that electrons and holes have the same relaxation time. At 600 K they hold only for a perfect crystal, since a real one's defects can outnumber so few carriers. At 300 K the gap is too wide for the sums to give them.", "The remaining notes are on the crystal's structure and ground state.", "The crystal lies 20 meV per atom above another structure of this formula, one from the Materials Project in space group P4_12_12.", "At its size, the gap in r²SCAN is typically 20 to 40% too narrow, by our tests, and can be under half the real one."]}, "run_times": {"this_property": ["r²SCAN+SOC single point with band energies, 4 runs (6 atoms, 81 k-points): from 8 s (bands at 42 k-points) to 14 s (bands at 128 k-points) on 16 vCPUs (AMD EPYC), summing to 45 s.", "BoltzTraP2, band interpolation and Boltzmann transport (6 atoms, 12 bands, 295 irreducible k-points): 18 s on 4 vCPUs (AMD EPYC).", "BoltzTraP2, band interpolation and search for valleys (6 atoms, 12 bands, 295 irreducible k-points): 11 s on 4 vCPUs (AMD EPYC).", "Together these used 14 vCPU-minutes."]}}